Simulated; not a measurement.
{"formula": "K3Dy2YO6", "space_group": "C2/m", "property": "relaxed structure and formation energy", "method": {"name": "r²SCAN", "program": "our DFT code", "known_error": "On compounds of trivalent lanthanides with 4f in the core in our tests, it missed measured volumes by 1.5% and five formation enthalpies by 0.1 eV per atom on average. Its competing phases and elements may have used any of our builds. Put on one zero, their energies agreed within 0.13 meV per atom in nine of ten, but about one magnetic run in fifty ended in another state."}, "notes": ["A learned potential took the relaxation's first steps, and DFT finished it. No distortion of lower symmetry was looked for, except any that an order of spins or orbitals brings, so the crystal may be unstable against one.", "The hull is built from a list of measured and predicted phases of these elements, in the same method. Most of those were relaxed by a learned potential and then loosely by DFT, which in a few left the potential's cell as it was.", "A label such as K1 counts that element's sites, in the structure's order.", "Our list of phases has no other structure of this formula, so none was compared.", "Dy is calculated as trivalent, with its 4f electrons held in the core, so their moment and levels are left out. Its PAW file is pslibrary's, regenerated with an added f projector that was set by agreement with VASP.", "Holding 4f in the core leaves false steps in formation energy from one lanthanide to the next. In our tests against measurement, and relative to La₂O₃, the sesquioxides in plain r²SCAN are bound too weakly by 0.4 eV for each Pr, 0.25 for Nd and 0.1 for Sm, and too strongly by up to 0.1 for Tb to Er and 0.2 for Tm. Gd's and Lu's, with 4f in the valence, are 0.15 and 0.2 too weak on that scale. The steps are smaller in alloys. The energy above the hull mostly cancels these steps. A frozen 4f shell overstates the lanthanides' contraction. In our r²SCAN tests against measured cells, insulators' volumes were typically 2% too large with Pr or Nd and 1 to 2% too small with Dy to Tm, against 0.5% too large with Y, La or Lu.", "The gap in r²SCAN is usually too narrow, but the 4f levels that are left out, above all Pr's and Tb's, can really lie inside a wide gap, and make the real one narrower still."], "values": {"formation_energy_eV_per_atom": -3.029, "energy_above_hull_meV_per_atom": 0, "band_gap_eV": 4.51, "gap_is_direct": false, "least_direct_gap_eV": 4.61, "density_g_per_cm3": 5.43, "volume_Å3_per_atom": 16.0, "magnetic_order_without_4f_moments": "none", "dimensions_of_bonding": 3, "is_polar": false, "nearest_neighbours_Å": {"Dy–O": 2.3, "Y–O": 2.3, "K–O": 2.78}, "neighbours": {"K1": "6 O at 2.78 Å [KO₆ octahedron, angles 77 to 103°]", "K2": "6 O (4 at 2.78 and 2 at 2.79 Å) [KO₆ octahedron, angles 77 to 103°]", "Dy": "6 O at 2.30 Å [DyO₆ octahedron, angles 83 to 97°]", "Y": "6 O at 2.30 Å [YO₆ octahedron, angles 83 to 97°]", "O1": "2 Dy at 2.30 Å, 1 Y at 2.30 Å and 3 K (1 at 2.78 and 2 at 2.79 Å)", "O2": "2 Dy at 2.30 Å, 1 Y at 2.30 Å and 3 K at 2.78 Å"}, "shortest_distances_of_other_pairs_Å": {"K–K": 3.45, "Dy–Dy": 3.45, "Dy–Y": 3.45, "K–Dy": 3.68, "K–Y": 3.68}, "lowest_mixture_of_other_formulas": [{"formula": "KDyO2", "space_group": "R-3m", "share_of_atoms": 0.667, "formation_energy_eV_per_atom": -3.037, "structure_is_from": "the Materials Project"}, {"formula": "KYO2", "space_group": "R-3m", "share_of_atoms": 0.333, "formation_energy_eV_per_atom": -3.015, "structure_is_from": "the Materials Project"}], "energy_above_that_mixture_meV_per_atom": 0}, "structure": {"cell": {"a": 5.982, "b": 10.362, "c": 6.507, "beta": 107.85}, "sites": [["K", "2a", 0, 0, 0], ["K", "4g", 0, 0.3332, 0], ["Dy", "4h", 0, 0.1667, 0.5], ["Y", "2d", 0, 0.5, 0.5], ["O", "4i", 0.2286, 0, 0.6863], ["O", "8j", 0.2288, 0.3332, 0.6862]], "relaxed_in": "r²SCAN", "before_relaxation": {"source": "a calculated one from the Alexandria database", "space_group": "C2/m", "cell": {"a": 6.039, "b": 10.46, "c": 6.577, "beta": 107.82}, "sites": [["K", "2a", 0, 0, 0], ["K", "4g", 0, 0.3332, 0], ["Dy", "4h", 0, 0.1667, 0.5], ["Y", "2d", 0, 0.5, 0.5], ["O", "4i", 0.2279, 0, 0.6856], ["O", "8j", 0.2289, 0.333, 0.6856]]}}, "notes_on_the_results": {"notes": ["Through its 6 O, Dy shares edges with 3 Dy and 3 Y. Through its 6 O, Y shares edges with 6 Dy. That count leaves out K.", "The formation energy is relative to bcc K, hcp Dy (taken without spin, though weak 5d moments would lower that metal by about 20 meV per atom in r²SCAN with 4f frozen), hcp Y (ferromagnetic in r²SCAN, unlike the real metal; the moments lower that metal by about 40 meV per Y atom) and O₂ molecules.", "No moments survive from a start with parallel spins.", "The band gap is indirect, from Γ to the zone-boundary point k = (0.5, 0.5, −0.5). The least direct gap lies at the zone-boundary point k = (0.5, 0.5, −0.5). Here k is in the reciprocal axes of the conventional cell."]}, "run_times": {"relaxation_and_ground_state": ["The learned potential PET-OMat, first guess at the structure, which DFT may not use (12 atoms): 10 s on 4 vCPUs (AMD EPYC).", "Our DFT code, r²SCAN single point, 2 runs (12 atoms): 19 s (48 k-points, spin-polarised) and 26 s (200 k-points) on 4 vCPUs (Intel Xeon).", "Our DFT code, r²SCAN relaxation (12 atoms, 48 k-points, 5 steps): 24 s on 4 vCPUs (Intel Xeon).", "Our DFT code, r²SCAN single point with band energies (12 atoms, 48 k-points, bands at 118 k-points): 10 s on 16 vCPUs (Intel Xeon).", "Our DFT code, r²SCAN single point with band energies, 2 runs (12 atoms, 48 k-points): 18 s (bands at 27 k-points) and 23 s (bands at 63 k-points) on 4 vCPUs (Intel Xeon).", "Together these used 11 vCPU-minutes."]}}